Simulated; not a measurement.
{"formula": "Li4WO5", "space_group": "P-1", "property": "point defect", "of": {"defect": "N on O's site", "site": ["O", "2i", 0.1663, 0.8118, 0.5722]}, "method": {"name": "r²SCAN supercell at one k-point, searched from several starting structures in PBEsol, relaxed in VASP, given its energies by single points in our DFT code, corrected for its size, and set against HSE06's band edges", "program": "VASP 6.6.1 for the supercells' structures, with our DFT code for their energies, our DFT code for the band edges and the permittivity, and pydefect 0.10.1 for the correction", "known_error": "Twenty-four acceptors' levels were 0.26 eV from measured ones on average, and mostly too deep; formation energies were 0.5 eV off for Schottky and Frenkel pairs, nearly all in halides, and a like calculation of neutral oxygen vacancies was 0.8 eV off. All those tests but the oxygen vacancies' had VASP's energies for the supercells, and not our DFT code's. The cells weren't relaxed again in our DFT code, which would usually change the energies only slightly. A capture's relaxation and emission peak are more sensitive to that."}, "notes": ["The remaining notes are on the crystal's structure and ground state.", "In a wide-gap oxide of Ti, V, Nb, Ta, Mo or W, the gap in r²SCAN is typically 0 to 15% below the measured edge of absorption, by our tests."], "caution": "Some of these results are doubtful; see the notes after them.", "values": {"host_band_gap_eV": 5.06, "stable_charges": null, "transition_levels": [{"charges": "+3/+2", "above_valence_band_eV": null, "below_conduction_band_eV": null}, {"charges": "+2/+1", "above_valence_band_eV": null, "below_conduction_band_eV": null}, {"charges": "+1/-1", "above_valence_band_eV": null, "below_conduction_band_eV": null}], "formation_energy_with_fermi_level_at_valence_band_top_eV": {"+3": null, "+2": null, "+1": null, "0": 2.48, "-1": 4.19}, "formation_energy_with_fermi_level_in_mid_gap_eV": 1.66, "growth_for_these_energies": {"favours_the_defect": "most", "chemical_potentials_from_elements_at_0_K_eV": {"N": -1.03, "O": -3.88}, "in_equilibrium_with": ["N₂ gas at 1000 K and 1 bar", "solid Li₆WO₆ from OQMD", "solid Li₅W₇N₁₂ from our own calculations"]}, "unpaired_electrons": {"+3": null, "+2": null, "+1": 0, "-1": 0}, "capture_of_a_carrier": {"charge_before": 0, "captures": "electron", "zero_phonon_line_eV": 3.35, "relaxation_energy_eV": 1.46, "mean_phonon_energy_meV": 69, "huang_rhys_factor": null, "classical_barrier_to_nonradiative_capture_eV": null, "emission_peak_if_radiative_eV": 1.88, "emission_width_at_300_K_eV": 0.8}}, "structure": {"cell": {"a": 5.059, "b": 5.094, "c": 7.703, "alpha": 108.5, "beta": 101.8, "gamma": 101.29}, "sites": [["Li", "1a", 0, 0, 0], ["Li", "1f", 0.5, 0, 0.5], ["Li", "2i", 0.0703, 0.1929, 0.6977], ["Li", "2i", 0.1945, 0.3846, 0.3893], ["Li", "2i", 0.2788, 0.5965, 0.0982], ["W", "2i", 0.3917, 0.7795, 0.7821], ["O", "2i", 0.0737, 0.6094, 0.8451], ["O", "2i", 0.1663, 0.8118, 0.5722], ["O", "2i", 0.2779, 0.0107, 0.249], ["O", "2i", 0.3684, 0.1752, 0.9583], ["O", "2i", 0.4494, 0.4313, 0.664]], "relaxed_in": "r²SCAN", "starting_structure": "a calculated one from the Open Quantum Materials Database"}, "ground_state": {"method": "r²SCAN", "program": "our DFT code", "energy_above_hull_meV_per_atom": 0, "magnetic_order": "none"}, "notes_on_the_results": {"notes": ["Charges from +3 to −1 were calculated, in a supercell of 100 atoms whose images lie 10.1 Å apart. There, at one mean-value k-point, away from Γ, VASP relaxed 18 defect structures with PBEsol, and then, with r²SCAN, the best at each charge that the defect held. A relaxation stops, often at its first step in the second functional, once it is predicted to gain under 4 meV more in the first or 8 meV in the second, and that gain is counted. One that runs out of steps may have up to 50 meV left. The size correction (after Kumagai and Oba) uses a static permittivity of 15 to 23 by axis. Of three sites it is on the one that is lowest at a charge of −1, by 0.03 and 0.48 eV in PBEsol. Its other charges were started only there, and on another site its levels may differ. Of the five sites that O has, only three were calculated.", "Aligned by the mean electrostatic potential, HSE06's valence-band top lies 0.77 eV below r²SCAN's, and its conduction-band bottom 0.41 eV above r²SCAN's, whose gap is 3.87 eV with the supercell's settings. These values leave out spin–orbit coupling, which narrows the ground state's gap by 0.07 eV. Unless it is said below, a deep level stays put while those edges move, so its depth changes by that edge's shift.", "The formation energies and levels are from single points in our DFT code with r²SCAN, at the same k-point, on the structures that VASP relaxed: the perfect cell's and the defect's at charges of +3, +2, +1, 0 and −1. The elements' energies are our DFT code's too, as the chemical potentials are. The structures, the spins, the orbitals that decide which states count and the relaxation that follows a capture are VASP's. So are r²SCAN's own gap and band edges above, and the energy by which the perfect crystal traps a carrier, which therefore compares only roughly with the energies here.", "At a charge of −1, it has 1 W at 1.76 Å and 5 Li at 2.06 to 2.17 Å, where O had 1 W at 1.85 Å and 5 Li at 2.03 to 2.24 Å. At a charge of +2, with one unpaired electron and 60% of the atoms' spin on one N, it has 1 O at 1.40 Å, 1 Li at 1.89 Å and 1 W at 2.00 Å, where O had 1 W at 1.85 Å and 5 Li at 2.03 to 2.24 Å (of which 4 Li are now 2.34 to 2.94 Å away), and lies 0.8 Å off the site. At a charge of +3, it has 1 O at 1.25 Å, 1 Li at 1.87 Å and 1 W at 2.05 Å, where O had 1 W at 1.85 Å and 5 Li at 2.03 to 2.24 Å (of which 4 Li are now 2.94 to 3.73 Å away), and lies 1.6 Å off the site.", "At a charge of 0 the defect can capture an electron from the conduction-band bottom, which frees 3.35 eV. The atoms then move, by 2.7 amu^½ Å in mass-weighted distance, and give 1.46 eV to phonons, so the emission peaks at 1.88 eV. Of that relaxation, 0.44 eV is the correction for the cell's size, mostly for the ions' polarisation beyond it. The motion and its forces are only those within the cell. By the forces that set off that motion, the phonons' mean energy is 69 meV. That makes the band 0.75 eV wide at half its height in the cold, and 0.80 eV at 300 K. The classical barrier to capture and the Huang–Rhys factor are too sensitive to the small forces that were left on the initial structure to be given. Any error in HSE06's gap passes into these energies. This capture is at the level (0/−1), 1.71 eV above the valence-band top and 3.35 eV below the conduction-band bottom. That isn't among the levels above, since the state at a charge of 0 misses being stable by 0.11 eV where it comes nearest. In that state, with one unpaired electron and 53% of the atoms' spin on one N, it has 1 W at 1.88 Å and 5 Li at 2.11 to 2.21 Å, where O had 1 W at 1.85 Å and 5 Li at 2.03 to 2.24 Å. Stiff modes rule the phonons' mean energy, so a Huang–Rhys factor made from it would be a lower bound. The electron is taken from its band's edge, though by this method it first traps itself in this crystal, by 0.86 eV, which would lower the zero-phonon line by as much. In our tests in GaN, this method's emission peaks were 0.15 to 0.9 eV too low.", "The closed shell at a charge of +1 came out unstable beside a stable open one, from whose structure it wasn't started. So a lower form or spin of it may have been missed, and its energy and levels aren't settled.", "These numbers aren't settled, and are only for information. With the Fermi level at the valence-band top, the formation energy came out at 0.76 eV at a charge of +1.", "N₂ and O₂ are taken as no richer than at 1000 K and 1 bar, and all else is at 0 K. With the Fermi level near enough to the valence-band top, or less than 0.87 eV below the conduction-band bottom, its energy is below zero, so it would form until it had pushed the Fermi level back.", "By this method, the last hole at a charge of +3 is bound hardly more deeply, if at all, than one that traps itself in the perfect crystal, which gains 0.96 eV with its self-interaction avoided. So it may belong or pass to the host, and that charge may not be stable. Its structure at a charge of +1 isn't described here, and may differ by bonds that are broken or made. No charge more positive than +3 was calculated, though it may reach one, so a level may be missing, and the formation energy too high. Only the nearest neighbours are listed, so longer bonds may be left out. In such a compound of W, HSE06's gap may be too wide as well as too narrow, and the levels' depths err with it. The edges' error also passes into the formation energies of charged states, and of those with a shallow or localised carrier.", "With two or more holes, this defect may have a lower structure than the search found, since the atoms around it can then bond or move in more ways than were tried. So the values that this is likeliest to change aren't given, and the others are for the structures that were found.", "The remaining notes are on the crystal's structure and ground state.", "Learned potentials relaxed some other structures of this formula and put them higher, and DFT didn't calculate them, so one may still be lower."]}, "run_times": {"this_property": ["Our DFT code, r²SCAN single point (20 atoms, 72 k-points): 14 s on 4 vCPUs (AMD EPYC).", "Our DFT code, HSE06 single point with band energies (20 atoms, 40 k-points, bands at 7 k-points): 95 s on 16 vCPUs (AMD EPYC).", "Our DFT code, r²SCAN single point with band energies (20 atoms, 120 k-points, bands at 4 k-points): 5 s on 16 vCPUs (AMD EPYC).", "Our DFT code, r²SCAN DFPT Γ-point phonons, permittivity and Born charges with their ground state (20 atoms, 72 k-points, further k-points of its own for the field's response): 46 s on 16 vCPUs (AMD EPYC).", "pydefect, finite-size charge corrections, 21 runs: 2 to 3 s each on 4 vCPUs (AMD EPYC), summing to 46 s.", "Our DFT code, r²SCAN single point, 6 runs (100 atoms, 1 k-point): from 9 s to 53 s (spin-polarised, charged cell) on 4 vCPUs (Intel Xeon), summing to 3.1 min.", "Its runs, timed or not, include those on the perfect crystal, and any on an element, but not those behind its hull of competing phases."]}}